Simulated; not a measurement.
{"formula": "MgIn2Ga3", "space_group": "C2/c", "property": "optical response and colour of a metal", "method": {"name": "r²SCAN", "program": "dft", "known_error": "In our tests on 21 metals, its reflectance near 633 nm missed the measured one by 4 percentage points in the median, but by 19 to 28 in copper, TiN and AuAl₂, and in an earlier test by 38 in VN."}, "notes": ["The spectrum is that of independent particles, without local fields or spin–orbit coupling. The free electrons' damping isn't calculated, but taken as 0.1 eV. The transitions between bands are smeared by 0.1 eV, and their lifetimes, which would smooth peaks and dips, are left out.", "A reflectance is a flat surface's at normal incidence, and the colour is that of its mirror reflection in daylight. They and ε are means over polarisations. The film is free-standing and has that mean ε, and the sunlight is AM1.5G. The sphere is far smaller than the wavelength, and a value for a range is a mean over photon energy.", "The lowest plasmon is taken as the first energy at which ε₁ rises through zero with an ε₂ under 2, or under 5 if that zero is sharp. The strongest peak of energy loss can lie far higher. Over 8 eV ε₁ often grazes zero, so the plasmon can be many eV wide, and another zero could have counted. Its energy hasn't been tested against measurement."], "caution": "The crystal's structure or ground state is in some doubt; see the notes after the results.", "values": {"unscreened_plasma_energy_of_free_electrons_eV": 7.72, "least_unscreened_plasma_energy_over_polarisations_eV": 6.96, "polarisation_of_plasmon_and_onset": "in the direction in which the crystal conducts best", "lowest_plasmon_eV": 12.38, "interband_onset_eV": null, "reflectance_percent": {"450 nm": 88, "550 nm": 87, "633 nm": 86, "650 nm": 86}, "permittivity_at_633_nm": {"ε1": -40, "ε2": 23}, "interband_ε2": {"0.5 eV": 238, "0.75 eV": 123, "1 eV": 75, "1.25 eV": 50, "1.5 eV": 35, "2 eV": 21, "3 eV": 6.5, "5 eV": 1.3}, "plasmonic_quality_−ε1/ε2_at_633_nm": 1.8, "colour_CIELAB": {"L*": 95, "a*": 0, "b*": -1, "C*": 1}, "sunlight_absorbed_by_an_opaque_piece_percent": 12, "daylight_through_a_10_nm_film_percent": 12, "width_of_hyperbolic_range_eV": 0.0, "absorption_of_a_small_sphere_in_water_um2_per_um3": {"400 to 700 nm": 4.2, "700 to 1350 nm": 1.1}, "mean_interband_ε2_from_800_to_2500_nm": 90}, "structure": {"cell": {"a": 5.877, "b": 8.87, "c": 9.885, "beta": 98.41}, "sites": [["Mg", "4e", 0, 0.1232, 0.25], ["In", "8f", 0.2455, 0.108, 0.5831], ["Ga", "4e", 0, 0.6356, 0.25], ["Ga", "8f", 0.2464, 0.3569, 0.1035]], "relaxed_in": "r²SCAN", "starting_structure": "a calculated one from the Alexandria database"}, "ground_state": {"method": "r²SCAN", "program": "dft", "energy_above_hull_meV_per_atom": 110, "magnetic_order": "none"}, "notes_on_the_results": {"notes": ["The free electrons' plasma energy is 7.72 eV (8.5 at 36° from a, 7.6 along b and 7.0 at 27° from c). The plasmon is given for light polarised in the direction in which the crystal conducts best. With the transitions between bands, the lowest plasmon lies at 12.38 eV, where that polarisation's ε₁ rises through zero and ε₂, with the free electrons' part, is 0.11.", "For light polarised in the direction in which the crystal conducts best, the ε₂ of the transitions between bands is already over 1 at 0.3 eV, the lowest energy that is looked at, so no onset is given. A clear window, in which it stays under 1 just above the plasmon, is looked for only where the plasmon lies under 5 eV.", "At 633 nm, depending on the polarisation, the reflectance runs from 83 to 90%, a contrast of 7 points.", "The absorption of a small sphere of it in water has no strong, clear peak between 0.5 and 5 eV, but rises to 59 μm² per μm³ by 5 eV. The sphere's plasmon needs ε₁ near −3.5 and a small ε₂.", "The remaining notes are on the crystal's structure and ground state.", "The crystal's relaxation moved far from the starting structure."]}, "run_times": {"this_property": ["r²SCAN single point with independent-particle optics (12 atoms, 256 k-points, 151 bands, k·p interpolation between the k-points): 88 s on 16 vCPUs (AMD EPYC)."]}}